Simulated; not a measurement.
{"formula": "Y2Mg2Ge3", "space_group": "C2/m", "property": "orbital make-up of the electronic states", "method": {"name": "r²SCAN, with Löwdin's projections of the states", "program": "our DFT code", "known_error": "In our tests on 61 crystals, our DFT code and VASP agreed within 0.05 eV on a centre and 1 point on a share nine times in ten, but another choice of orbitals often changes a share by 10 to 60% of itself, and typically moves a centre by 0.1 eV, or by 0.3 for an early metal's d and 0.7 for a metal's p."}, "notes": ["Our DFT code projects the states on free atoms' orbitals, made orthogonal by Löwdin's method, and our own script averages over energy, so counts and shares are approximate.", "A shell's centre is the mean energy of the middle 80% of its filled states, over all its element's atoms, and its marks are the means around their 10% and 90% points. Its count includes its share of the bonds, so a formally empty shell has one too.", "Energies are from the Fermi level, and states are counted down to −17 eV. A shell may have gaps between its marks, so its centre is a mean and needn't be a level. Weight in a distant band can pull a mark far out, and the centre too.", "Densities of states are of both spins, and are converged to about 5%, except beside narrow peaks and in dips. Those at the Fermi level are averaged over about 0.1 eV, so beside a steep edge they take in its tail.", "The rest of the states lies in shells that aren't named, such as most elements' outer s, or in no orbital, as between the atoms. Most metals' empty p shells aren't projected on, so their neighbours' counts and shares take in part of that weight.", "The d shell of Y is wide enough to take in part of the neighbours' states, so its weight in the filled states and at the Fermi level can be too high."], "structure": {"cell": {"a": 15.373, "b": 4.303, "c": 12.019, "beta": 125.95}, "sites": [["Y", "4i", 0.1099, 0, 0.4529], ["Y", "4i", 0.2307, 0, 0.8298], ["Mg", "4i", 0.0891, 0, 0.1595], ["Mg", "4i", 0.45, 0, 0.174], ["Ge", "4i", 0.136, 0, 0.9815], ["Ge", "4i", 0.3344, 0, 0.6758], ["Ge", "4i", 0.4196, 0, 0.3797]], "relaxed_in": "r²SCAN", "starting_structure": "a calculated one from the Alexandria database"}, "values": {"filled_shells": {"Y 4d": {"electrons_per_atom": 2.0, "centre_eV": -2.08, "lower_mark_eV": -7.0, "upper_mark_eV": -0.4}, "Ge 4s": {"electrons_per_atom": 1.5, "centre_eV": -8.16, "lower_mark_eV": -9.6, "upper_mark_eV": -5.3}, "Ge 4p": {"electrons_per_atom": 3.6, "centre_eV": -1.88, "lower_mark_eV": -3.8, "upper_mark_eV": -0.5}}, "states_at_the_fermi_level_per_eV_per_atom": 0.36, "mean_states_per_eV_per_atom_in_ranges_from_the_fermi_level": {"−1.5 to 0 eV": 0.66, "−0.3 to 0 eV": 0.4, "0 to 0.3 eV": 0.27, "0 to 1.5 eV": 0.26}, "shares_at_the_fermi_level_percent": {"Ge 4p": 64, "Y 4d": 28, "Ge 4s": 1, "the rest": 6}, "states_at_the_fermi_level_per_eV_per_atom_of_its_element": {"Y 4d": 0.36, "Ge 4s": 0.012, "Ge 4p": 0.54}}, "ground_state": {"method": "r²SCAN", "program": "our DFT code", "energy_above_hull_meV_per_atom": 63, "magnetic_order": "none"}, "notes_on_the_results": {"notes": ["Within 1.5 eV of the Fermi level the density of states, per eV and atom and averaged over about 0.1 eV, is highest (0.89) at the lower end of that range. Within 1.5 eV of the Fermi level it is lowest (0.059) at +0.80 eV."]}, "run_times": {"this_property": ["Our DFT code, r²SCAN single point with density of states (14 atoms, 9×9×9 k-mesh, 16×16×16 k-mesh for the density of states): 15 min on 16 vCPUs (Intel Xeon)."]}}